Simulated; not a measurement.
{"formula": "MgAl2O4", "space_group": "Fd-3m", "property": "the optical frequencies, with the atoms that move in each", "method": {"name": "lattice dynamics at Γ, starting from the crystal as relaxed in HSEsol", "program": "our DFT code", "run_in": "HSEsol", "as_run": ["Our DFT code calculated the vibrations at Γ by perturbation theory in HSEsol, for the relaxed crystal."], "in_general": "The harmonic frequencies at the zone centre of the primitive cell are calculated in the ground state's own method and magnetic order, for a metal or an insulator. They leave out the longitudinal shift, anharmonicity and the rest of the zone, so they can't show that a crystal is stable. Against 15 or more crystals' measurements, r²SCAN's and HSE06's highest frequency was typically 2 or 3% off, more if soft. Our DFT code gives the force constants, or VASP the forces on displaced atoms, from which our own scripts take them. The scripts impose the crystal's symmetry and the acoustic sum rule, and find the modes."}, "notes": ["Our DFT code calculated the vibrations at Γ by perturbation theory in HSEsol, for the relaxed crystal."], "structure": {"origin_choice": 2, "cell": {"a": 8.034}, "sites": [["Mg", "8a", 0.125, 0.125, 0.125], ["Al", "16d", 0.5, 0.5, 0.5], ["O", "32e", 0.2636, 0.2636, 0.2636]], "relaxed_in": "HSEsol", "starting_structure": "a measured one from the Crystallography Open Database"}, "values": {"lowest_optical_vibration_at_Γ_in_cm⁻¹": 267, "highest_vibration_at_Γ_without_the_longitudinal_shift_in_cm⁻¹": 781}, "notes_on_the_results": {"notes": ["Optical vibrations at Γ in cm⁻¹, each with the element that has the largest share of its kinetic energy: 267 (×3, 78% Al), 310 (×3, 51% Mg), 318 (×3, 71% Mg), 352 (×3, 100% O), 404 (×2, 100% Al), 415 (×2, 100% O), 471 (×3, 78% O), 490 (×3, 53% Al), 569 (×3, 76% O), 590 (×3, 45% Al), 612 (×2, 100% O), 672 (99% Al), 681 (×3, 94% O), 689 (×3, 60% O), 764 (99% O), 781 (100% O). In a polar crystal these are the transverse frequencies.", "Each element's frequency in cm⁻¹, if one of its atoms moved in every primitive cell, all in step, with the other atoms held, as a root mean square over sites and directions: Mg 407, Al 462 and O 536. The root mean square of all the frequencies at Γ, with the three acoustic ones as zero, is 499 cm⁻¹."]}, "run_times": {"this_calculation": ["Our DFT code, HSEsol DFPT Γ-point phonons with their ground state (14 atoms, 4×4×4 k-mesh): 6.6 min on 16 vCPUs (Intel Xeon)."]}}